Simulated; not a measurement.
{"what": "the O 1s and Si 2p XPS lines at a defect", "defect": "interstitial H", "place": "4.3 Å into the amorphous SiO₂ from interface 2, amorphous Al₂O₃ over amorphous SiO₂", "stack": "amorphous Al₂O₃ on amorphous SiO₂", "series": ["XPS lines: interstitial H in a stack of amorphous Al₂O₃ on amorphous SiO₂, by its depth at interface 2, amorphous Al₂O₃ over amorphous SiO₂"], "model": "The clean cell has 235 atoms and is 11.0 × 11.0 Å in the plane. It repeats 11 Å of amorphous Al₂O₃ and 13 Å of amorphous SiO₂, with no vacuum. The periodic stack has 11 Å of amorphous Al₂O₃ and 13 Å of amorphous SiO₂, with two abrupt interfaces and no hydrogen. Both glasses were melted and quenched together, with walls to keep their cations from mixing, on the learned potential NEP89, and then annealed on the learned potential PET-MAD, while a restraint kept the layers from polarising along the normal. This one was chosen from 8 that r²SCAN relaxed, by their energies, gaps, built-in fields and odd coordinations. r²SCAN aged it by keeping whichever of 140 local disturbances lowered it, and relaxed its atoms and its period at a fixed area. It is one model of many possible local structures.", "method": "XPS binding energies by ΔSCF in VASP 6.6.1, with plane waves to 420 eV and PAW potentials, in the screened hybrid HSE06, the meta-GGA r²SCAN and the GGA PBEsol, each self-consistent. A binding energy is the total energy with one core electron taken from one atom, less the ground state's, with the atoms held. The valence electrons relax about the hole. The hole is spherical and has no spin, and the other core electrons are frozen, so there are no multiplets, spin–orbit splittings, satellites or widths. The structures were relaxed beforehand in our DFT code's HSE06. The runs have the one k-point (¼, ¼, ¼). The electron leaves the cell, and the hole's periodic images are removed by this study's own solution of Komsa and Pasquarello's model, with the layers' calculated optical permittivities. That leaves a lone hole at its nearest interface, with the thick layer on each side going on for ever, and with any layer of under 8.5 Å between them as it is. No layer has free carriers. The defect has the lowest form that a search found near its site, from starts that were built by rule or proposed by learned potentials. It's named as it was built, and its bonds show what it became. Only a few of the added and near atoms have a hole. Most near ones were picked for a bond to an added atom or for the largest change of their potential in our DFT code, so they aren't typical. Each charge has the spin that a search for lower electronic states found in our DFT code, and keeps it with the hole. Of the charges that stayed at the defect, those given are up to three that HSE06 has lowest as the Fermi level crosses the gap of amorphous Al₂O₃, with the one at its top, and the neutral one of a bare O vacancy. None under −4 was tried, and those over +4 only for some impurities and added protons. The defect's own images are removed by that model too, with static permittivities, and its cell is lined up with the clean stack at the far atoms. The PAW files are Al_GW, H, O and Si_GW. VASP's warning from BRMIX comes once, as a charged cell's run starts from neutral atoms' densities, and is harmless there. Where mixing didn't settle, a run went on by direct minimisation, and any error from FEXCP is that first try's.", "known_errors": "Against measurements, this study's HSE06 values (r²SCAN's at metals) were off on average by 0.32 eV (28.4%) in 55 shifts of atoms at interfaces or defects (with the right sign in 50 of the 51 of 0.3 eV or more), 0.33 eV (12.1%) in 16 shifts between layers (with the right sign in 16 of the 16 of 0.3 eV or more) and 0.42 eV (42% of a typical shift of 1 eV) in 38 lines counted from another element's or from a metal's Fermi level. Our marks are 25% with nine right signs in ten for each of the first two groups, and 0.5 eV for the third. By those, the first misses. Without GeO₂'s values, whose miss led us to change Ge's PAW file, the first group was 0.29 eV (26.6%) off, and the first misses. 49 more measured values have no calculated one. A measured peak's assignment to a bonding is itself often inferred, and some were measured on another shell, as Ga's and Ge's 3d. Of the shifts in the first two groups, O's 12 were 0.50 eV (32.1%) off; Si's 36 were 0.20 eV (10.8%) off. As a test of the frozen core, HSE06's shifts between gas molecules were set against all-electron ΔSCF in PySCF: O 1s was, on average over 15 shifts, 0.02 eV (1%) off; Si 2p was, on average over 5 shifts, 0.26 eV (12%) too large. In r²SCAN, a cell of twice the area moved six shifts in three clean stacks by up to 0.04 eV (4% of a shift of 1 eV), and a 4 × 4 mesh of k-points by up to 0.01. A shift between two layers includes this model's interface dipole. Its error can only be judged from the band offsets, which have the functional's own error too. Over this study's defects the size checks average 0.02, 0.03 and 0.07 eV at charges 0, ±1 and ±2 (about 9, 3 and 6% of the initial-state changes), though far-reaching forms have none. At ±3 and ±4, where few have one, the correction for the defect's images averages 0.4 eV (25%). No higher charge has one, so those are the least sure. ", "conventions": "A shift is positive where the binding energy is higher, and counts from a layer's mean line in the clean stack: O 1s from that of the amorphous Al₂O₃ and Si 2p from that of the amorphous SiO₂. A mean line is that of the layer's regular inner atoms, with their mean initial state and the mean screening of up to three of them. A shift's initial-state part is that of the core's Kohn–Sham level in the ground state, and its final-state part is the rest, which comes from how the hole is screened. Each binding energy is calculated as a difference from the same line in a gas, and put on an absolute scale by the measured O 1s at 539.9 eV in H₂O (as given in Huang, J. Chem. Theory Comput., 20, 7990, 2024) and Si 2p at 107.3 eV in SiH₄ (as given in Ozaki, arXiv:1607.05544, 2016). A shift uses no measured value. The valence edge of amorphous Al₂O₃ is its bulk's, at the layer's middle in the clean stack, in each functional's own bands, and a crystal's includes spin–orbit coupling. Its distance from this cell's last filled level is our DFT code's, with r²SCAN's for PBEsol. A measurement from the Fermi level is higher by that level's height over the edge. An IAO charge is an atom's charge in our DFT code's intrinsic atomic orbitals, in HSE06, without the hole. Atoms keep their numbers in the clean stack. A depth counts from the plane that divides two layers, which an interface's own atoms can lie on either side of. Interface 1 is amorphous Al₂O₃ under amorphous SiO₂. Interface 2 is amorphous Al₂O₃ over amorphous SiO₂. Added atoms follow the last. A change is an atom's binding energy with the defect, less its own in the clean stack. Places in Å count from the defect's centre, with z across the layers. A size check is what a cell of twice the area, relaxed again, would add to a line's initial-state part, going by the potential at that atom in our DFT code's HSE06. The values don't include it.", "mean_lines_of_the_clean_stack": [{"line": "O 1s", "layer": "amorphous Al₂O₃", "inner_atoms": 36, "of_which_a_hole_counts_in_the_mean": 3, "shift_eV": "the zero", "O 1s binding energy from the valence edge of amorphous Al₂O₃, eV": {"HSE06": 528.57, "r²SCAN": 529.46, "PBEsol": 529.8}, "standard_deviation_of_their_initial_state_shifts_in_PBEsol_eV": 0.51, "slope_of_the_layer's_initial_state_shifts_along_z_in_PBEsol_eV_per_nm": -0.09, "part of the line that is screening by the other layers, in the continuum model, eV": 0.03}, {"line": "Si 2p", "layer": "amorphous SiO₂", "inner_atoms": 17, "of_which_a_hole_counts_in_the_mean": 3, "shift_eV": "the zero", "Si 2p binding energy from the valence edge of amorphous Al₂O₃, eV": {"HSE06": 100.19, "r²SCAN": 101.01, "PBEsol": 101.13}, "standard_deviation_of_their_initial_state_shifts_in_PBEsol_eV": 0.2, "slope_of_the_layer's_initial_state_shifts_along_z_in_PBEsol_eV_per_nm": -0.02, "part of the line that is screening by the other layers, in the continuum model, eV": -0.04}, {"line": "O 1s", "layer": "amorphous SiO₂", "inner_atoms": 33, "of_which_a_hole_counts_in_the_mean": 3, "shift_eV": {"HSE06": 0.68, "r²SCAN": 0.68, "PBEsol": 0.68}, "O 1s binding energy from the valence edge of amorphous Al₂O₃, eV": {"HSE06": 529.25, "r²SCAN": 530.14, "PBEsol": 530.48}, "standard_deviation_of_their_initial_state_shifts_in_PBEsol_eV": 0.16, "slope_of_the_layer's_initial_state_shifts_along_z_in_PBEsol_eV_per_nm": -0.02, "part of the line that is screening by the other layers, in the continuum model, eV": -0.04}], "the_same_atoms_in_the_clean_stack": [{"atom": "O209", "place": "2.2 Å into the amorphous SiO₂ from interface 2", "bonds_angstrom": {"Si154": 1.603, "Si144": 1.623}, "bond_angles_degrees": [120], "iao_charge": -0.93, "O 1s shift, eV": {"HSE06": 0.03, "r²SCAN": 0.03, "PBEsol": 0.05}, "parts_of_PBEsol's_shift_eV": {"initial_state": -0.55, "final_state": 0.6}}, {"atom": "Si151", "place": "4.1 Å into the amorphous SiO₂ from interface 2", "bonds_angstrom": {"O69": 1.591, "O193": 1.611, "O184": 1.619, "O233": 1.63}, "iao_charge": 1.85, "Si 2p shift, eV": {"HSE06": -0.13, "r²SCAN": -0.12, "PBEsol": -0.13}, "parts_of_PBEsol's_shift_eV": {"initial_state": -0.07, "final_state": -0.06}}, {"atom": "O184", "place": "5.4 Å into the amorphous SiO₂ from interface 2", "bonds_angstrom": {"Si151": 1.619, "Si138": 1.626}, "bond_angles_degrees": [149], "iao_charge": -0.93, "O 1s shift, eV": {"HSE06": 0.44, "r²SCAN": 0.46, "PBEsol": 0.46}, "parts_of_PBEsol's_shift_eV": {"initial_state": -0.09, "final_state": 0.55}}], "with_the_defect": [{"charge": "+1", "net_spin_moment_mu_B": 0, "Fermi levels at which our DFT code's HSE06 has it lowest of the charges that stayed at the defect, in eV over the valence edge of amorphous Al₂O₃ where that layer comes nearest, in a gap of 5.44 eV": [0.0, 4.1], "place": "3.3 Å into the amorphous SiO₂ from interface 2", "new_bonds_angstrom": {"O209–H236": 0.97}, "atoms_with_a_hole": [{"atom": "O209", "which": "bonded to the added H", "place": "2.3 Å into the amorphous SiO₂ from interface 2", "bonds_angstrom": {"H236": 0.968, "Si154": 1.714, "Si144": 1.762}, "bond_angles_degrees": [112, 115, 118], "iao_charge": -0.75, "O 1s shift, eV": {"HSE06": 4.48, "r²SCAN": 4.44, "PBEsol": 4.28}, "parts_of_PBEsol's_shift_eV": {"initial_state": 3.34, "final_state": 0.94}, "change_eV": {"HSE06": 4.45, "r²SCAN": 4.42, "PBEsol": 4.24}, "parts_of_PBEsol's_change_eV": {"initial_state": 3.9, "final_state": 0.34}, "size_check_eV": -0.01}, {"atom": "Si151", "which": "3.4 Å from the defect's centre", "place": "4.1 Å into the amorphous SiO₂ from interface 2", "bonds_angstrom": {"O193": 1.602, "O184": 1.607, "O69": 1.618, "O233": 1.618}, "iao_charge": 1.85, "Si 2p shift, eV": {"HSE06": 0.78, "r²SCAN": 0.78, "PBEsol": 0.74}, "parts_of_PBEsol's_shift_eV": {"initial_state": 0.79, "final_state": -0.05}, "change_eV": {"HSE06": 0.91, "r²SCAN": 0.9, "PBEsol": 0.86}, "parts_of_PBEsol's_change_eV": {"initial_state": 0.86, "final_state": 0.0}, "size_check_eV": -0.04}, {"atom": "O184", "which": "3.6 Å from the defect's centre", "place": "5.4 Å into the amorphous SiO₂ from interface 2", "bonds_angstrom": {"Si151": 1.607, "Si138": 1.634}, "bond_angles_degrees": [151], "iao_charge": -0.93, "O 1s shift, eV": {"HSE06": 1.23, "r²SCAN": 1.24, "PBEsol": 1.2}, "parts_of_PBEsol's_shift_eV": {"initial_state": 0.66, "final_state": 0.54}, "change_eV": {"HSE06": 0.79, "r²SCAN": 0.78, "PBEsol": 0.75}, "parts_of_PBEsol's_change_eV": {"initial_state": 0.75, "final_state": 0.0}, "size_check_eV": -0.04}], "near_atoms_angstrom": {"H236": [0.0, 0.0, 0.0], "O209": [0.18, 0.11, 0.95], "Si154": [0.42, 1.72, 1.45], "Si144": [1.27, -1.13, 1.55], "O69": [1.1, -2.01, 0.23], "O214": [1.28, 2.14, 0.15], "O76": [-1.01, 2.38, 1.62], "O216": [-0.31, 0.99, -3.0], "O174": [1.94, 0.0, -2.61], "O84": [0.56, -1.46, 2.92], "O101": [2.75, -0.68, 1.87], "O190": [1.13, 1.5, 2.83], "O119": [-2.48, 1.78, -1.57], "Si151": [0.9, -3.21, -0.84], "O184": [-0.06, -2.93, -2.1], "O182": [3.58, -0.84, -0.71], "Si158": [-1.79, 1.62, -3.05]}, "PBEsol's initial-state changes of the near atoms' lines, with no hole, eV": {"O209 1s": 3.9, "Si154 2p": 1.7, "Si144 2p": 1.76, "O69 1s": 1.42, "O214 1s": 1.23, "O76 1s": 1.23, "O216 1s": 0.72, "O174 1s": 0.7, "O84 1s": 1.12, "O101 1s": 1.19, "O190 1s": 1.29, "O119 1s": 0.68, "Si151 2p": 0.86, "O184 1s": 0.75, "O182 1s": 0.61, "Si158 2p": 0.62}}, {"charge": "−1", "net_spin_moment_mu_B": 0, "Fermi levels at which our DFT code's HSE06 has it lowest of the charges that stayed at the defect, in eV over the valence edge of amorphous Al₂O₃ where that layer comes nearest, in a gap of 5.44 eV": [4.12, 5.44], "place": "4.5 Å into the amorphous SiO₂ from interface 2", "new_bonds_angstrom": {"Si151–H236": 1.48}, "atoms_with_a_hole": [{"atom": "O209", "which": "2.7 Å from the defect's centre", "place": "2.3 Å into the amorphous SiO₂ from interface 2", "bonds_angstrom": {"Si154": 1.605, "Si144": 1.639}, "bond_angles_degrees": [123], "iao_charge": -0.92, "O 1s shift, eV": {"HSE06": -0.88, "r²SCAN": -0.87, "PBEsol": -0.82}, "parts_of_PBEsol's_shift_eV": {"initial_state": -1.34, "final_state": 0.52}, "change_eV": {"HSE06": -0.91, "r²SCAN": -0.9, "PBEsol": -0.86}, "parts_of_PBEsol's_change_eV": {"initial_state": -0.79, "final_state": -0.07}, "size_check_eV": 0.05}, {"atom": "Si151", "which": "bonded to the added H", "place": "4.1 Å into the amorphous SiO₂ from interface 2", "bonds_angstrom": {"H236": 1.476, "O193": 1.695, "O233": 1.703, "O69": 1.735, "O184": 1.784}, "iao_charge": 1.52, "Si 2p shift, eV": {"HSE06": -2.45, "r²SCAN": -2.42, "PBEsol": -2.34}, "parts_of_PBEsol's_shift_eV": {"initial_state": -2.05, "final_state": -0.29}, "change_eV": {"HSE06": -2.33, "r²SCAN": -2.29, "PBEsol": -2.21}, "parts_of_PBEsol's_change_eV": {"initial_state": -1.98, "final_state": -0.23}, "size_check_eV": 0.0}, {"atom": "O184", "which": "2.3 Å from the defect's centre", "place": "5.6 Å into the amorphous SiO₂ from interface 2", "bonds_angstrom": {"Si138": 1.567, "Si151": 1.784}, "bond_angles_degrees": [152], "iao_charge": -0.96, "O 1s shift, eV": {"HSE06": -2.26, "r²SCAN": -2.22, "PBEsol": -2.11}, "parts_of_PBEsol's_shift_eV": {"initial_state": -2.4, "final_state": 0.29}, "change_eV": {"HSE06": -2.7, "r²SCAN": -2.67, "PBEsol": -2.57}, "parts_of_PBEsol's_change_eV": {"initial_state": -2.32, "final_state": -0.25}, "size_check_eV": 0.02}], "near_atoms_angstrom": {"H236": [0.0, 0.0, 0.0], "Si151": [0.57, -1.32, 0.35], "O184": [-0.05, -2.0, -1.18], "O69": [1.19, -0.76, 1.87], "O193": [-0.42, -2.42, 1.16], "O209": [0.15, 1.65, 2.19], "O233": [2.15, -1.7, -0.17], "O174": [1.86, 1.66, -1.51], "Si144": [1.19, 0.52, 2.77], "O216": [-0.46, 2.62, -1.79], "O78": [-2.06, -0.73, -2.35], "Si138": [-1.07, -2.03, -2.36], "Si165": [0.77, 2.03, -2.62], "O215": [0.39, 0.73, -3.49], "O182": [3.46, 0.92, 0.48], "O210": [2.17, -1.02, -2.75], "Si145": [2.8, -1.95, -1.61]}, "PBEsol's initial-state changes of the near atoms' lines, with no hole, eV": {"Si151 2p": -1.98, "O184 1s": -2.32, "O69 1s": -2.21, "O193 1s": -1.61, "O209 1s": -0.79, "O233 1s": -1.81, "O174 1s": -0.76, "Si144 2p": -1.35, "O216 1s": -0.71, "O78 1s": -0.87, "Si138 2p": -1.52, "Si165 2p": -0.67, "O215 1s": -0.76, "O182 1s": -0.71, "O210 1s": -1.05, "Si145 2p": -1.2}}], "agreement_of_the_functionals_on_the_changes": {"margin": 0.1, "all methods": {"on_each_atom's_sign": {"agree": 6, "disagree": 0}, "on_each_pair's_order": {"agree": 15, "disagree": 0}}, "r²SCAN against HSE06": {"on_each_atom's_sign": {"agree": 6, "disagree": 0}, "on_each_pair's_order": {"agree": 15, "disagree": 0}, "mean_difference": 0.005, "mean_absolute_difference_as_percent_of_the_mean_size": 1.1, "mean_absolute_difference_in_changes_between_atoms_as_percent_of_their_mean_size": 1.0}, "PBEsol against HSE06": {"on_each_atom's_sign": {"agree": 6, "disagree": 0}, "on_each_pair's_order": {"agree": 15, "disagree": 0}, "mean_difference": 0.0, "mean_absolute_difference_as_percent_of_the_mean_size": 5.0, "mean_absolute_difference_in_changes_between_atoms_as_percent_of_their_mean_size": 4.9}}, "median minutes for one hole on 32 CPUs, with each functional starting from the last one's orbitals": {"PBEsol": 2.7, "r²SCAN": 3.0, "HSE06": 12.6}, "run_times": ["single points of the ground state in VASP, in PBEsol, then r²SCAN, then HSE06, 3 runs (235 to 236 atoms): 1,516 to 1,848 s each on 32 vCPUs (AMD EPYC).", "single points with a core hole in VASP, in PBEsol, then r²SCAN, then HSE06, 18 runs (235 to 236 atoms): 880 to 1,629 s each on 32 vCPUs (AMD EPYC, Intel Xeon)."]}